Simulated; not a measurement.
{"formula": "HfMo2O8", "space_group": "C2/c", "property": "electronic permittivity and Born charges", "method": {"name": "HSE06 perturbation theory, with the ions held, on the structure from r²SCAN", "program": "dft", "known_error": "In our tests of HSE06 on 19 crystals without moments, the electronic permittivity was typically 2% from the measured one, and at worst 35% too low."}, "notes": ["The indices and the reflectance, at normal incidence, hold well below the gap and above the vibrations, and the polarisability is by Clausius and Mossotti's relation. A single permittivity is a mean over directions, and the single index and the reflectance follow from the mean electronic permittivity. The principal indices are listed lowest first, and the birefringence is their spread.", "Tensors have x along a and y in the plane of a and b, and a Born tensor is that of the atom at its site's listed position, with a row for each direction of the field. An element's sites are numbered in the structure's order.", "The structure's stability wasn't tested in HSE06.", "The values leave out spin–orbit coupling.", "The remaining notes are on the crystal's structure and ground state.", "In a wide-gap oxide of Ti, V, Nb, Ta, Mo or W, the gap in r²SCAN is typically 0 to 15% below the measured edge of absorption, by our tests."], "structure": {"cell": {"a": 11.455, "b": 7.881, "c": 7.444, "beta": 122.29}, "sites": [["Hf", "4e", 0, 0.0192, 0.25], ["Mo", "8f", 0.2179, 0.2781, 0.7577], ["O", "8f", 0.093, 0.1127, 0.5799], ["O", "8f", 0.1334, 0.4629, 0.6639], ["O", "8f", 0.1451, 0.2034, 0.2872], ["O", "8f", 0.1533, 0.1644, 0.9381]], "relaxed_in": "r²SCAN", "starting_structure": "a calculated one from the Materials Project"}, "values": {"electronic_permittivity": 4.19, "refractive_index": 2.05, "principal_refractive_indices": [2.027, 2.035, 2.08], "birefringence": 0.053, "reflectance_below_the_gap": 0.118, "electronic_polarisability_Å3_per_formula_unit": 17.5, "electronic_permittivity_tensor": [[4.32, 0, -0.01], [0, 4.11, 0], [-0.01, 0, 4.14]], "born_charges_e": [{"site": "Hf", "mean": 6.2, "tensor": [[7.05, 0, 1.0], [0, 6.0, 0], [0.48, 0, 5.54]]}, {"site": "Mo", "mean": 5.05, "tensor": [[5.03, 1.07, -0.33], [1.1, 5.01, 0.49], [-0.18, 0.9, 5.1]]}, {"site": "O1", "mean": -2.52, "tensor": [[-2.03, -1.1, -0.44], [-0.98, -2.68, -1.31], [-0.35, -1.48, -2.85]]}, {"site": "O2", "mean": -1.16, "tensor": [[-0.6, 0.25, -0.12], [0.33, -2.16, 0.52], [-0.2, 0.5, -0.72]]}, {"site": "O3", "mean": -2.18, "tensor": [[-4.13, -1.2, 0.3], [-1.24, -1.44, -0.02], [0.51, -0.12, -0.97]]}, {"site": "O4", "mean": -2.28, "tensor": [[-1.8, -0.97, 0.09], [-0.96, -1.72, -0.47], [-0.02, -0.63, -3.32]]}]}, "ground_state": {"method": "r²SCAN", "program": "dft", "energy_above_hull_meV_per_atom": 0, "magnetic_order": "none"}, "notes_on_the_results": {"notes": ["The field's k-mesh was a little too coarse. So the response is corrected by two thirds of the change that r²SCAN shows from that mesh to a converged one, since HSE06's electronic permittivity changed by about that share in our tests. Uncorrected, its mean is 4.15."]}, "run_times": {"this_property": ["HSE06 single point (22 atoms, 12 k-points): 30 s on 16 vCPUs (AMD EPYC).", "HSE06 DFPT permittivity and Born charges with their ground state (22 atoms, 12 k-points): 6.7 min on 16 vCPUs (AMD EPYC).", "r²SCAN DFPT permittivity and Born charges with their ground state, 2 runs (22 atoms): 50 s (12 k-points) and 2.3 min (36 k-points, 4×4×4 k-mesh for the field's response in a reduced basis) on 16 vCPUs (AMD EPYC).", "Together these used 2.8 vCPU-hours."]}}